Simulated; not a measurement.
{"material": "amorphous Sr₀.₆Be₀.₄O₁ on GaN", "family": "amorphous insulators on GaN and silicon carbide", "design": {"channel": "GaN", "host": "Sr", "guest": "Be", "share": 0.4, "nitrogen": 0}, "what": "one cell of amorphous Sr₀.₆Be₀.₄O₁", "formula": "Be23Sr35O58", "method": "Quenched from the melt with the learned potential PET-MAD, which also gave the vibrations, and relaxed with its cell in r²SCAN (our DFT code). The gap with vibrations is from one snapshot, so its difference from the gap at rest is noisy. A gap is at Γ. It passes over one filled level for every 20 anions, and up to as many empty ones that are spread over fewer than ten atoms. The optical permittivity is from r²SCAN in VASP.", "check_against_measurements": {"summary": "Barriers for holes were compared with 18 photoemission values from three groups, mostly of simple oxides on GaN. A change of insulator within one group's values was 0.63 eV off, against 1.03 eV for predicting no change, but among the metal oxides alone it was hardly better than predicting no change. Barriers for electrons failed the same check (1.6 eV off, no better than no change), and oxynitrides, the interface's own dipole and the other properties are unchecked.", "properties": {"barrier for holes": {"bar": "missed, with an error in a change of 0.63 eV, where 0.5 was allowed and predicting no change gives 1.03", "least_change_taken_as_resolved": "0.65 eV"}}, "failed": {"barrier for electrons": "an error in a change of 1.63 eV, against a bar of 0.50 and 1.60 for predicting no change"}}, "caveats": ["The hybrid's gaps of these glasses can miss those of real films by about 2 eV either way. Silica's is 9.9 eV against a measured 8.9 (Afanas'ev and Stesmans, 2000), and MgO's barriers on GaN are 2.3 eV for holes and 0.1 for electrons, against a measured 1.2 and 2.8 (Supardan and colleagues, 2019)."], "caution": "Some of these results are doubtful; see the notes after them.", "quench_ps": 13.8, "partly_crystallised": false, "density_g_cm3": 3.838, "optical_permittivity_zz": 2.978, "gap_ev": {"r2scan": 3.418, "hse06": 4.4, "dielectric_dependent_pbe0": 5.882, "dielectric_dependent_pbe0_with_vibrations": 5.583}, "cations": {"Be": {"anions_around": 3.13, "median_bond_angstrom": 1.554}, "Sr": {"anions_around": 5.829, "median_bond_angstrom": 2.549}}, "largest_force_left_ev_angstrom": 0.037, "structure_from_learned_potential": {"lattice_angstrom": [[12.186, 0.0, 0.0], [0.0, 12.186, 0.0], [0.0, 0.0, 12.186]], "sites_fractional": [["O", 0.3994, 0.2128, 0.1271], ["O", 0.3636, 0.6593, 0.331], ["Sr", 0.1447, 0.2821, 0.6849], ["O", 0.5163, 0.6268, 0.562], ["Be", 0.389, 0.646, 0.5878], ["Be", 0.7713, 0.9077, 0.5372], ["Be", 0.5427, 0.6925, 0.6741], ["Be", 0.4898, 0.1418, 0.0587], ["O", 0.6025, 0.1483, 0.1314], ["Sr", 0.5436, 0.9566, 0.5744], ["O", 0.7285, 0.2708, 0.9057], ["Sr", 0.9319, 0.0447, 0.6607], ["Sr", 0.6926, 0.9395, 0.2689], ["O", 0.9356, 0.2614, 0.641], ["Be", 0.2454, 0.8023, 0.6644], ["Sr", 0.8655, 0.829, 0.0048], ["Be", 0.6055, 0.2813, 0.8831], ["O", 0.0673, 0.1055, 0.7969], ["O", 0.3021, 0.551, 0.5802], ["Be", 0.3653, 0.0645, 0.9193], ["O", 0.0912, 0.8249, 0.2964], ["Be", 0.1909, 0.8685, 0.236], ["Sr", 0.2361, 0.0976, 0.1116], ["Be", 0.6898, 0.1935, 0.2127], ["Sr", 0.7032, 0.5932, 0.8755], ["O", 0.7886, 0.5333, 0.6969], ["Be", 0.9368, 0.631, 0.9231], ["Sr", 0.6293, 0.3853, 0.0724], ["O", 0.6061, 0.7555, 0.1813], ["O", 0.8323, 0.975, 0.1375], ["O", 0.6018, 0.5583, 0.2928], ["O", 0.2338, 0.5483, 0.9745], ["O", 0.5241, 0.6276, 0.7792], ["Be", 0.0009, 0.0494, 0.8941], ["O", 0.4258, 0.4219, 0.0907], ["O", 0.6127, 0.3486, 0.4882], ["O", 0.4228, 0.0278, 0.0277], ["O", 0.1068, 0.1388, 0.267], ["O", 0.259, 0.134, 0.9124], ["Sr", 0.1966, 0.5634, 0.7793], ["Sr", 0.4983, 0.8369, 0.8611], ["Sr", 0.7404, 0.0887, 0.9835], ["Sr", 0.4367, 0.5627, 0.9448], ["Sr", 0.9092, 0.1861, 0.2883], ["O", 0.429, 0.3769, 0.5768], ["O", 0.3961, 0.7419, 0.0029], ["Sr", 0.4492, 0.4864, 0.4073], ["O", 0.8972, 0.9829, 0.8728], ["Sr", 0.7445, 0.4301, 0.3516], ["O", 0.7586, 0.2968, 0.1948], ["Sr", 0.2339, 0.0179, 0.7318], ["Be", 0.1227, 0.1718, 0.909], ["Sr", 0.4888, 0.155, 0.3124], ["O", 0.6261, 0.591, 0.0653], ["O", 0.6984, 0.1339, 0.3248], ["O", 0.4174, 0.0224, 0.8091], ["Sr", 0.3467, 0.3175, 0.9178], ["O", 0.1047, 0.6233, 0.4969], ["Sr", 0.1667, 0.3287, 0.3423], ["Be", 0.383, 0.954, 0.3711], ["O", 0.3586, 0.3513, 0.2899], ["Sr", 0.1506, 0.0296, 0.442], ["O", 0.9702, 0.1153, 0.4798], ["Be", 0.8947, 0.5669, 0.7695], ["O", 0.8554, 0.5777, 0.4157], ["O", 0.4843, 0.1698, 0.5225], ["O", 0.6291, 0.0027, 0.8454], ["O", 0.2841, 0.919, 0.3049], ["Sr", 0.753, 0.6805, 0.5439], ["O", 0.6041, 0.7988, 0.6764], ["O", 0.8962, 0.511, 0.9059], ["O", 0.2948, 0.4018, 0.7461], ["Sr", 0.0197, 0.9814, 0.1652], ["Be", 0.394, 0.3311, 0.1704], ["Sr", 0.7563, 0.8745, 0.7719], ["O", 0.0553, 0.0921, 0.0002], ["Be", 0.1812, 0.5288, 0.5271], ["O", 0.2033, 0.7702, 0.7777], ["O", 0.2517, 0.1519, 0.5836], ["O", 0.1016, 0.3006, 0.9051], ["Sr", 0.0125, 0.634, 0.3138], ["Be", 0.61, 0.6227, 0.1895], ["Be", 0.9445, 0.2323, 0.5182], ["Sr", 0.7246, 0.1876, 0.51], ["Be", 0.5299, 0.0733, 0.8509], ["Be", 0.6299, 0.7232, 0.0593], ["Be", 0.5059, 0.2931, 0.5309], ["O", 0.4973, 0.9456, 0.3227], ["O", 0.165, 0.8791, 0.5969], ["O", 0.6767, 0.7799, 0.9602], ["Sr", 0.0221, 0.7444, 0.6592], ["Be", 0.3351, 0.4311, 0.6329], ["O", 0.6953, 0.8536, 0.451], ["O", 0.1489, 0.4081, 0.5247], ["Sr", 0.0659, 0.4642, 0.0317], ["O", 0.3622, 0.0072, 0.4804], ["O", 0.1161, 0.4817, 0.226], ["Sr", 0.9017, 0.3264, 0.8289], ["Sr", 0.2339, 0.7615, 0.4374], ["O", 0.8814, 0.6995, 0.8279], ["Be", 0.3631, 0.1218, 0.536], ["Sr", 0.1933, 0.7512, 0.9762], ["O", 0.3532, 0.7631, 0.6097], ["O", 0.8902, 0.3106, 0.4337], ["Sr", 0.5875, 0.4568, 0.6786], ["Sr", 0.415, 0.866, 0.1456], ["O", 0.8643, 0.8431, 0.5968], ["O", 0.737, 0.0144, 0.5979], ["Sr", 0.9509, 0.467, 0.5531], ["Sr", 0.2967, 0.5504, 0.1788], ["Sr", 0.5372, 0.7386, 0.3757], ["O", 0.5567, 0.3973, 0.8702], ["O", 0.0122, 0.5483, 0.7228], ["O", 0.1986, 0.893, 0.1139], ["O", 0.0004, 0.6773, 0.0184], ["O", 0.5213, 0.1857, 0.9193]]}, "structure_after_r2scan": {"lattice_angstrom": [[12.267, 0.058, -0.049], [0.058, 12.197, 0.042], [-0.049, 0.042, 12.152]], "sites_fractional": [["O", 0.4067, 0.2184, 0.1284], ["O", 0.3663, 0.6556, 0.3278], ["Sr", 0.1488, 0.2734, 0.689], ["O", 0.5172, 0.6227, 0.5621], ["Be", 0.3911, 0.6419, 0.5875], ["Be", 0.777, 0.9084, 0.5326], ["Be", 0.5446, 0.6925, 0.6713], ["Be", 0.4928, 0.1383, 0.0672], ["O", 0.6051, 0.1369, 0.1383], ["Sr", 0.5535, 0.9603, 0.5628], ["O", 0.7292, 0.27, 0.8983], ["Sr", 0.9351, 0.0448, 0.663], ["Sr", 0.6838, 0.9456, 0.2651], ["O", 0.9402, 0.2611, 0.6437], ["Be", 0.2497, 0.7998, 0.6601], ["Sr", 0.8611, 0.8286, 0.0076], ["Be", 0.606, 0.2788, 0.8827], ["O", 0.0709, 0.1002, 0.7992], ["O", 0.3042, 0.5482, 0.5796], ["Be", 0.365, 0.0605, 0.931], ["O", 0.091, 0.8178, 0.2909], ["Be", 0.1911, 0.8661, 0.2373], ["Sr", 0.2398, 0.1011, 0.1232], ["Be", 0.6911, 0.1897, 0.2156], ["Sr", 0.705, 0.5936, 0.8786], ["O", 0.7867, 0.5305, 0.6983], ["Be", 0.9371, 0.634, 0.921], ["Sr", 0.6218, 0.3862, 0.0728], ["O", 0.6006, 0.7556, 0.183], ["O", 0.8305, 0.9744, 0.139], ["O", 0.6016, 0.5576, 0.2961], ["O", 0.2305, 0.5544, 0.9742], ["O", 0.5278, 0.6287, 0.7787], ["Be", 0.002, 0.0491, 0.8963], ["O", 0.4216, 0.4263, 0.086], ["O", 0.6035, 0.3377, 0.4783], ["O", 0.4233, 0.0282, 0.0409], ["O", 0.0978, 0.1357, 0.2641], ["O", 0.2594, 0.1313, 0.921], ["Sr", 0.1926, 0.5598, 0.7788], ["Sr", 0.5023, 0.8351, 0.858], ["Sr", 0.7407, 0.0897, 0.9831], ["Sr", 0.4323, 0.566, 0.942], ["Sr", 0.9067, 0.1834, 0.2918], ["O", 0.4294, 0.3714, 0.5812], ["O", 0.3963, 0.7461, 0.9999], ["Sr", 0.452, 0.4839, 0.409], ["O", 0.8984, 0.9827, 0.8748], ["Sr", 0.7448, 0.4292, 0.351], ["O", 0.7525, 0.2957, 0.1938], ["Sr", 0.2367, 0.0095, 0.7419], ["Be", 0.1243, 0.17, 0.9135], ["Sr", 0.4933, 0.1759, 0.3198], ["O", 0.6226, 0.591, 0.0679], ["O", 0.7053, 0.1338, 0.33], ["O", 0.4172, 0.0185, 0.8227], ["Sr", 0.3531, 0.3124, 0.9174], ["O", 0.1058, 0.6171, 0.495], ["Sr", 0.1715, 0.3221, 0.3424], ["Be", 0.3711, 0.9823, 0.3576], ["O", 0.3576, 0.3599, 0.286], ["Sr", 0.1463, 0.0298, 0.44], ["O", 0.9705, 0.1165, 0.4824], ["Be", 0.8927, 0.5689, 0.7679], ["O", 0.8562, 0.5757, 0.4166], ["O", 0.4827, 0.1608, 0.5339], ["O", 0.6301, 0.0007, 0.8454], ["O", 0.282, 0.9098, 0.3132], ["Sr", 0.756, 0.6812, 0.5434], ["O", 0.606, 0.7985, 0.6703], ["O", 0.8987, 0.5136, 0.906], ["O", 0.2948, 0.4, 0.748], ["Sr", 0.0191, 0.9793, 0.1605], ["Be", 0.3934, 0.3363, 0.1677], ["Sr", 0.7574, 0.8751, 0.7686], ["O", 0.0554, 0.0931, 0.0021], ["Be", 0.1844, 0.5237, 0.5264], ["O", 0.205, 0.7674, 0.7729], ["O", 0.2557, 0.1346, 0.5932], ["O", 0.1018, 0.2991, 0.9037], ["Sr", 0.0104, 0.6315, 0.3112], ["Be", 0.6065, 0.6229, 0.1924], ["Be", 0.9457, 0.233, 0.5207], ["Sr", 0.7293, 0.1901, 0.5145], ["Be", 0.5302, 0.0702, 0.8561], ["Be", 0.6266, 0.7227, 0.0609], ["Be", 0.5038, 0.285, 0.5366], ["O", 0.4909, 0.9502, 0.3488], ["O", 0.1734, 0.8783, 0.5905], ["O", 0.6756, 0.7779, 0.962], ["Sr", 0.0262, 0.7453, 0.6539], ["Be", 0.3346, 0.4277, 0.634], ["O", 0.7, 0.855, 0.4471], ["O", 0.1549, 0.4023, 0.5269], ["Sr", 0.0662, 0.4639, 0.0301], ["O", 0.3328, 0.096, 0.3982], ["O", 0.1132, 0.4766, 0.2262], ["Sr", 0.902, 0.3293, 0.829], ["Sr", 0.2348, 0.7533, 0.4337], ["O", 0.8779, 0.7004, 0.8256], ["Be", 0.3546, 0.1376, 0.5189], ["Sr", 0.1932, 0.7552, 0.9746], ["O", 0.3571, 0.7601, 0.607], ["O", 0.8868, 0.3103, 0.4373], ["Sr", 0.586, 0.456, 0.6819], ["Sr", 0.4119, 0.8609, 0.1497], ["O", 0.8688, 0.8433, 0.5941], ["O", 0.7408, 0.0131, 0.5962], ["Sr", 0.9557, 0.4654, 0.5514], ["Sr", 0.2924, 0.5481, 0.18], ["Sr", 0.5332, 0.741, 0.3798], ["O", 0.5538, 0.3945, 0.8719], ["O", 0.0089, 0.5529, 0.7198], ["O", 0.2033, 0.8956, 0.1162], ["O", 0.0001, 0.6817, 0.0163], ["O", 0.5268, 0.1824, 0.9238]]}, "notes_on_the_results": {"known_limit": "Against 12 measured cases on GaN and SiC, ten of this method's conduction edges were within about 0.8 eV, as often high as low. MgO's was about 3 eV too low, and that of an oxide of Al and Ti 1.5 eV too high. So a change in the barrier for electrons between insulators was no better than predicting none. "}, "run_times": ["r²SCAN and HSE06 on the channel's crystal in our DFT code (4 atoms): 11 s on 16 vCPUs (Intel Xeon).", "melt, quench and vibrations of the glass with PET-MAD, 6 runs (116 atoms): 2,767 to 3,716 s each on 4 vCPUs (AMD EPYC).", "r²SCAN relaxation of the glass in our DFT code, 6 runs (116 atoms): 220 to 583 s each on 16 vCPUs (AMD EPYC, Intel Xeon).", "levels of the glass in our DFT code, once with HSE06 and twice with dielectric-dependent PBE0, 6 runs (116 atoms): 228 to 408 s each on 16 vCPUs (AMD EPYC, Intel Xeon).", "melt and quench of the insulator on the channel with PET-MAD, 10 runs (297 atoms): 1,052 to 1,552 s each on 16 vCPUs (AMD EPYC, Intel Xeon).", "r²SCAN relaxation of the stack in our DFT code, 10 runs (387 atoms): 393 to 773 s each on 16 vCPUs (AMD EPYC, Intel Xeon)."]}